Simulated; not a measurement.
{"formula": "CsZrF5", "space_group": "P4/mmm", "property": "band gap", "method": {"name": "HSE06, without phonons or spin–orbit coupling, but for the values that name the coupling", "program": "dft"}, "caution": "The crystal's structure or ground state is in some doubt; see the notes after the results.", "values": {"band_gap_eV": 8.23, "gap_type": "direct", "valence_top_at": "Γ", "conduction_bottom_at": "Γ", "least_direct_gap_eV": 8.23, "band_gap_with_spin_orbit_eV": 8.2}, "structure": {"cell": {"a": 6.043, "c": 4.188}, "sites": [["Cs", "1a", 0, 0, 0], ["Zr", "1d", 0.5, 0.5, 0.5], ["F", "1c", 0.5, 0.5, 0], ["F", "4k", 0.2679, 0.2679, 0.5]], "relaxed_in": "r²SCAN", "starting_structure": "a calculated one from the Alexandria database"}, "ground_state": {"method": "r²SCAN", "program": "dft", "energy_above_hull_meV_per_atom": 68, "band_gap_eV": 6.72, "magnetic_order": "none"}, "notes_on_the_results": {"notes": ["The valence bands are as high at Z, to within 0.01 eV.", "The gap with spin–orbit coupling is HSE06's, less the 0.03 eV that the coupling takes from the gap in r²SCAN on this structure.", "The remaining notes are on the crystal's structure and ground state.", "The crystal's relaxation began in space group Imma with 14 atoms in the primitive cell, and ended within 0.03 Å of the higher symmetry of space group P4/mmm.", "The crystal lies 68 meV per atom above another structure of this formula, one built by analogy with a form of CsTbF₅, in space group Cmce."], "on_the_method": {"known_error": "In our tests on 19 halides to which it gave over 6 eV, HSE06 was 2 eV narrower than the measured gap on average."}}, "run_times": {"this_property": ["HSE06 single point with band energies (7 atoms, 45 k-points, bands at 6 k-points): 4 s on 16 vCPUs (AMD EPYC).", "r²SCAN+SOC single point with band energies (7 atoms, 54 k-points, with a search for the band edges over many further k-points): 4 s on 16 vCPUs (AMD EPYC).", "Together these used 2.1 vCPU-minutes.", "Of these, the runs added for a study of the band edges with spin–orbit coupling (methods run: r²SCAN+SOC) used 64 vCPU-seconds.", "A calculation may also rest on runs that weren't added for it."]}}